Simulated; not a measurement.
{"formula": "Ag2ZnSiO4", "space_group": "Pc", "property": "vacancy", "of": {"defect": "O vacancy", "site": ["O", "2a", 0.6248, 0.4017, 0.7112], "charge": 0}, "method": {"name": "r²SCAN supercell, relaxed in a fixed cell", "program": "dft", "known_error": "In 25 pure metals the vacancy's energy was 0.3 eV from the measured one on average and up to 1.1 eV off, and O's in twelve oxides 0.8 eV and up to 1.9; no alloy or metallic compound was checked, and of magnetic compounds only two oxides, whose O vacancies were 0.3 and 0.9 eV too high."}, "notes": ["It is in a supercell of 64 atoms that repeats every 10.3 Å.", "In the compound the chemical potential of O is at most its element's, and wherever it is lower, the vacancy costs less by as much.", "Only the neutral defect was calculated, though in a crystal with a gap a charged one may cost less.", "An element's sites are numbered in the order in which the structure lists them.", "The remaining notes are on the crystal's structure and ground state.", "r²SCAN puts Cu's and Ag's filled d levels too high, so such a compound's gap is typically 0.8 to 1.5 eV too narrow, and can close."], "values": {"formation_energy_with_its_atom_put_in_its_element_eV": 3.71, "the_same_with_no_atom_moved_eV": 4.75, "element_as": "O₂ molecules", "change_of_net_moment_muB": 0.0}, "structure": {"cell": {"a": 5.467, "b": 5.456, "c": 8.774, "beta": 127.51}, "sites": [["Ag", "2a", 0, 0.1995, 0], ["Ag", "2a", 0.2197, 0.2981, 0.7356], ["Zn", "2a", 0.4809, 0.1914, 0.4924], ["Si", "2a", 0.7343, 0.3115, 0.2442], ["O", "2a", 0.0648, 0.2894, 0.2816], ["O", "2a", 0.4742, 0.1536, 0.0517], ["O", "2a", 0.6248, 0.4017, 0.7112], ["O", "2a", 0.7692, 0.2069, 0.4313]], "relaxed_in": "r²SCAN", "starting_structure": "a measured one from the Crystallography Open Database"}, "ground_state": {"method": "r²SCAN", "program": "dft", "energy_above_hull_meV_per_atom": 15, "magnetic_order": "none"}, "notes_on_the_results": {"notes": ["Of the sites that DFT relaxed, the cheapest is O3.", "Relaxing moves the nearest atoms: 1 Si by 0.02 Å outwards; 1 Zn by 0.18 Å inwards. The distances that shorten by 0.4 Å or more, to under 3.6 Å, are 1 Ag–Ag from 3.44 to 2.69 Å, 1 Ag–Zn from 3.26 to 2.69 Å, 1 Ag–Zn from 3.54 to 2.74 Å, 1 Ag–Si from 3.21 to 2.64 Å, 1 Ag–Si from 3.49 to 2.87 Å, 2 Ag–O from 3.56 to 3.15 Å and 1 more, which may include new bonds. Further out, 2 Ag move by 0.6 to 0.7 Å.", "The crystal's gap in r²SCAN is 1.05 eV, and the vacancy leaves no level deep in it, and no free electrons or holes. Its filled levels lie up to about 0.1 eV above the valence band, so any electrons that it frees lie there or lower.", "A learned potential (PET-OMat) gave DFT its first guesses, and found no other low minimum by pushing the atoms around this vacancy. From the undistorted crystal, DFT reached the same energy. Also relaxed: O2, 0.06 eV higher (its largest move is Ag's 0.73 Å and its shortest new contact is Ag–Si at 2.67 Å); O4, 0.11 eV higher (its largest move is Ag's 0.80 Å and its shortest new contact is Ag–Si at 2.61 Å); O1, 0.14 eV higher (its largest move is Ag's 0.75 Å and its shortest new contact is Ag–Si at 2.64 Å)."]}, "run_times": {"this_property": ["The learned potential PET-OMat, relaxations of a supercell with a vacancy (63 atoms, 4 defect positions): 1.8 min on 16 vCPUs (Intel Xeon).", "r²SCAN relaxation in a fixed cell, 9 runs (2×2×2 k-mesh): from 25 s (64 atoms, 5 steps) to 39 s (63 atoms, 7 steps) on 16 vCPUs (AMD EPYC), summing to 4.9 min.", "r²SCAN single point, 24 runs (63 atoms): from 15 s (2×2×2 k-mesh) to 40 s (24 k-points) on 16 vCPUs (AMD EPYC), summing to 12 min.", "r²SCAN single point, 2 runs (16 atoms): 11 s (32 k-points) and 22 s (96 k-points) on 4 vCPUs (AMD EPYC).", "Together these used 5.0 vCPU-hours.", "Its runs, timed or not, include those on the perfect crystal, but not any shared ones behind its element's energy."]}}